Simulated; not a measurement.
{"formula": "HfTaAl6", "space_group": "P4/mmm", "property": "Bader charges", "method": {"name": "r²SCAN, with Bader's analysis of the density", "program": "our DFT code", "known_error": "In our tests on over 100 crystals, our DFT code's and VASP's mean charges of an element differed by 0.01 e in the median, and by about 0.3 e at most, in perchlorates, where our DFT code's match a calculation with all the electrons."}, "notes": ["Sites are numbered by element in the order of the structure's list, and are given only where an element's atoms differ by 0.05 e or more.", "A Bader charge is not an oxidation state: in a salt it's usually smaller, and in an alloy it also counts how the atoms share the space.", "Our own script averages the atoms' charges, and gives any maximum of the density on a bond between two like atoms of a non-metal or metalloid to those atoms.", "Electrons between the atoms, as in an electride, count as an atom's unless the density has a maximum there.", "The values leave out spin–orbit coupling."], "values": {"mean_charges_e": {"Hf": 0.68, "Ta": -1.01, "Al": 0.05}, "charges_of_unlike_sites_e": {"Al1": 0.37, "Al2": -0.26, "Al3": 0.06}, "mean_basin_volumes_Å3": {"Hf": 16.9, "Ta": 23.6, "Al": 15.0}}, "structure": {"cell": {"a": 3.872, "c": 8.702}, "sites": [["Hf", "1a", 0, 0, 0], ["Ta", "1d", 0.5, 0.5, 0.5], ["Al", "1b", 0, 0, 0.5], ["Al", "1c", 0.5, 0.5, 0], ["Al", "4i", 0, 0.5, 0.2552]], "relaxed_in": "r²SCAN", "starting_structure": "a calculated one, made by putting other elements into a structure from the Materials Project or the Crystallography Open Database and relaxing it with the learned potential PET-OMat"}, "ground_state": {"method": "r²SCAN", "program": "our DFT code", "energy_above_hull_meV_per_atom": 8, "magnetic_order": "none"}, "run_times": {"this_property": ["Our DFT code, r²SCAN single point with Bader charges (8 atoms, 648 k-points): 45 s on 4 vCPUs (AMD EPYC)."]}}